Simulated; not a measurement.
{"formula": "LiLa2FeO6", "space_group": "R-3", "property": "electronic permittivity and Born charges", "method": {"name": "HSE06 perturbation theory, with the ions held, on the structure from r²SCAN+U (U = 2.5 eV on Fe), in its magnetic order and averaged over that order's domains", "program": "dft", "known_error": "In our tests of HSE06 on 15 magnetic insulators, beside four in which it gave no value or didn't finish, the electronic permittivity was typically 6% from the measured one, and no crystal's mean error was much over 10%, except in two compounds of Eu, whose values were 20 and 51% too high."}, "notes": ["The indices and the reflectance, at normal incidence, hold well below the gap and above the vibrations, and the polarisability is by Clausius and Mossotti's relation. A single permittivity is a mean over directions, and the single index and the reflectance follow from the mean electronic permittivity. The principal indices are listed lowest first, and the birefringence is their spread.", "Tensors have x along a and y in the plane of a and b, and a Born tensor is that of the atom at its site's listed position, with a row for each direction of the field.", "The structure's stability wasn't tested in HSE06.", "The remaining notes are on the crystal's structure and ground state.", "In our tests on oxides, the gap in r²SCAN with a U missed measured ones by 0.5 eV on average, and was about as often too wide as too narrow.", "r²SCAN+U can choose the wrong magnetic order, or give one to a crystal that really has none."], "structure": {"cell": {"a": 5.459, "c": 13.111}, "sites": [["Li", "3a", 0, 0, 0], ["La", "6c", 0, 0, 0.2497], ["Fe", "3b", 0, 0, 0.5], ["O", "18f", 0.0176, 0.4599, 0.2472]], "relaxed_in": "r²SCAN+U (U = 2.5 eV on Fe)", "starting_structure": "a calculated one from the Materials Project"}, "values": {"electronic_permittivity": 5.64, "refractive_index": 2.37, "principal_refractive_indices": [2.365, 2.379, 2.379], "birefringence": 0.014, "reflectance_below_the_gap": 0.166, "electronic_polarisability_Å3_per_formula_unit": 16.3, "electronic_permittivity_tensor": [[5.66, 0, 0], [0, 5.66, 0], [0, 0, 5.6]], "born_charges_e": [{"site": "Li", "mean": 1.72, "tensor": [[1.73, -0.28, 0], [0.28, 1.73, 0], [0, 0, 1.71]]}, {"site": "La", "mean": 4.28, "tensor": [[4.38, 0.33, 0], [-0.33, 4.38, 0], [0, 0, 4.09]]}, {"site": "Fe", "mean": 4.06, "tensor": [[4.07, -0.21, 0], [0.21, 4.07, 0], [0, 0, 4.03]]}, {"site": "O", "mean": -2.39, "tensor": [[-2.22, -0.43, 0.37], [-0.38, -2.63, 0.41], [0.32, 0.55, -2.32]]}]}, "ground_state": {"method": "r²SCAN+U", "program": "dft", "energy_above_hull_meV_per_atom": 0, "magnetic_order": "antiferromagnetic"}, "run_times": {"this_property": ["HSE06 single point (20 atoms, 24 k-points, spin-polarised): 32 s on 16 vCPUs (AMD EPYC).", "HSE06 DFPT permittivity and Born charges with their ground state (20 atoms, 24 k-points, further k-points of its own for the field's response, spin-polarised): 4.8 min on 32 vCPUs (AMD EPYC).", "Together these used 2.7 vCPU-hours."]}}